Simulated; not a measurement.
{"formula": "AgInTeS", "space_group": "Cc", "property": "electronic permittivity and Born charges", "method": {"name": "HSE06 perturbation theory, with the ions held, on the structure from r²SCAN+rVV10", "program": "dft", "known_error": "In our tests of HSE06 on 19 crystals without moments, the electronic permittivity was typically 2% from the measured one, and at worst 35% too low."}, "notes": ["Those differ slightly, which adds to the error of any difference between the runs, and can by itself fail a check.", "The structure's stability wasn't tested in HSE06.", "The values leave out spin–orbit coupling.", "The remaining notes are on the crystal's structure and ground state.", "r²SCAN+rVV10 puts Cu's and Ag's filled d levels too high, so such a compound's gap is typically 0.6 to 1.1 eV too narrow, and can close."], "caution": "Some of these results are doubtful; see the notes after them.", "values": {"electronic_permittivity": null, "refractive_index": null, "principal_refractive_indices": null, "birefringence": null, "reflectance_below_the_gap": null, "electronic_polarisability_Å3_per_formula_unit": null, "electronic_permittivity_tensor": null, "born_charges_e": null}, "structure": {"cell": {"a": 8.691, "b": 8.729, "c": 7.32, "beta": 124.99}, "sites": [["Ag", "4a", 0, 0.1568, 0], ["In", "4a", 0.0345, 0.3861, 0.5001], ["Te", "4a", 0.1433, 0.1172, 0.7469], ["S", "4a", 0.1464, 0.3856, 0.2531]], "relaxed_in": "r²SCAN+rVV10", "starting_structure": "a calculated one from the Open Quantum Materials Database"}, "ground_state": {"method": "r²SCAN+rVV10", "program": "dft", "energy_above_hull_meV_per_atom": 34, "magnetic_order": "none"}, "notes_on_the_results": {"notes": ["The numbers that follow are only as calculated, and are too unsure to count as results. The response to a field didn't converge with the k-points of our usual mesh, and no finer one was run.", "Electronic permittivity ε∞, with the ions held: 6.95 along b, and from 6.81 to 7.06 in the plane of a and c, with a mean of 6.94. Well below the gap and above the vibrations, the mean gives a refractive index of 2.634, and the birefringence is 0.046.", "Born charges in e, as means over directions: Ag +1.16, In +2.89, Te −1.63 (principal values −2.24, −1.53 and −1.11), S −2.42 (principal values −3.27, −2.20 and −1.80).", "Where the gap without exact exchange is narrow or closed, as it is here, HSE06's electronic permittivity can be far off."]}, "run_times": {"this_property": ["HSE06 single point (8 atoms, 36 k-points): 21 s on 16 vCPUs (AMD EPYC).", "HSE06 DFPT permittivity and Born charges with their ground state (8 atoms, 36 k-points): 13 min on 16 vCPUs (AMD EPYC).", "r²SCAN DFPT permittivity and Born charges with their ground state (8 atoms, 36 k-points): 56 s on 16 vCPUs (AMD EPYC).", "r²SCAN DFPT permittivity and Born charges with their ground state (8 atoms, 180 k-points, further k-points of its own for the field's response): 2.2 min on 16 vCPUs (AMD EPYC).", "Together these used 4.4 vCPU-hours."]}}